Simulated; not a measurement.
{"formula": "NiCo2MnTe6", "space_group": "R3", "property": "magnetic ground state among collinear orders", "method": {"name": "r²SCAN", "program": "dft", "known_error": "On metals of V to Ni other than oxides and halides in our tests, it told rightly whether a magnet has a net moment or is an antiferromagnet in 82 of 96, made strong magnets' net moments 14% too large on average, and gave moments to 13 of 22 that have no magnetic order. Its competing phases and elements may have used any of our builds. Put on one zero, their energies agreed within 0.13 meV per atom in nine of ten, but about one magnetic run in fifty ended in another state."}, "notes": ["The moments are spins alone, and a site's is that within a sphere whose radius is about 0.4 of its atom's shortest bond.", "A label such as Co1 counts that element's sites, in the structure's order.", "The values with spin–orbit coupling rest on a further run, with no atom moved and the spins started along c. All the others leave it out.", "The polarisation is averaged over about 0.1 eV.", "Moments that are too large can reverse the polarisation's sign, as they do in iron.", "In our tests r²SCAN made most magnetic metals' net moments too large, a few by over half. A weak moment can be several times too large, and even a large one may not be real."], "caution": "Some of these results are doubtful; see the notes after them.", "structure": {"cell": {"a": 6.752, "c": 16.971}, "sites": [["Ni", "3a", 0, 0, 0], ["Co", "3a", 0, 0, 0.1918], ["Co", "3a", 0, 0, 0.6856], ["Mn", "3a", 0, 0, 0.5015], ["Te", "9b", 0.0103, 0.3417, 0.2635], ["Te", "9b", 0.0308, 0.6812, 0.7604]], "relaxed_in": "r²SCAN", "starting_structure": "a calculated one from the Alexandria database"}, "values": {"magnetic_order": "ferromagnetic", "kind_of_order_is_decided_in_this_method": true, "net_moment_μB_per_formula_unit": 5.42, "magnetisation_T": 0.28, "site_moments_μB": {"Ni": 0.4, "Co1": 1.0, "Co2": 1.03, "Mn": 3.79, "Te1": -0.08, "Te2": -0.08}, "spin_polarisation_at_fermi_level_percent": 43, "with_spin_orbit": {"sizes_of_spin_moments_μB": {"Ni": 0.37, "Co": 1.02, "Mn": 3.79}, "net_spin_moment_μB_per_formula_unit": 5.37}, "without_it_on_the_same_k_points": {"sizes_of_spin_moments_μB": {"Ni": 0.37, "Co": 1.0, "Mn": 3.78}, "net_spin_moment_μB_per_formula_unit": 5.26}, "list_of_orders": [{"order": "parallel spins", "energy_meV_per_magnetic_atom": 0}, {"order": "spins opposed in all of the Co2–Mn pairs at 3.12 Å, all of the Co1–Ni pairs at 3.25 Å, none of the Co1–Mn pairs at 3.92 Å, all of the Co1–Co2 pairs at 4.76 Å and none at 4.88 Å (0.3 μB on Ni)", "energy_meV_per_magnetic_atom": 41}, {"order": "Co opposed to Ni and Mn (spins opposed in all of the Co2–Mn pairs at 3.12 Å, all of the Co1–Ni pairs at 3.25 Å, all of the Co1–Mn pairs at 3.92 Å, none of the Co1–Co2 pairs at 4.76 Å and none at 4.88 Å)", "energy_meV_per_magnetic_atom": 42}]}, "ground_state": {"method": "r²SCAN", "program": "dft", "energy_above_hull_meV_per_atom": 110}, "notes_on_the_results": {"notes": ["By their coarse meshes of k-points, the list's energies can be several meV off.", "This is the lowest state found from 41 collinear starts. The list's distances and energies, per Ni or Co or Mn atom, are from rougher runs with fewer k-points, on the structure relaxed from parallel spins. With the two compared states relaxed and with the full k-points, the best other state lies 38 meV per Ni or Co or Mn atom higher. The list leaves out further states, from +44 up."]}}